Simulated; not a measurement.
{"formula": "Hf2Ti2Nb3", "space_group": "R-3m", "property": "magnetic moments under pressure", "method": {"name": "r²SCAN, from cells of slightly less and more volume with the shape and atoms relaxed, at 0 K", "program": "dft", "known_error": "In our tests of r²SCAN on three strongly magnetic metals, the net moment's fall with pressure was within 12% of the measured one in two of them, but three times too small in YFe₂, and in 29 crystals whose d ln m/d ln V was 1 or more, another meta-GGA found no magnetic order in half, and typically differed by a factor of two in the rest."}, "notes": ["The values leave out spin–orbit coupling.", "The remaining notes are on the crystal's structure and ground state.", "r²SCAN can give a metal moments that are too large, or that the real one lacks, and can choose the wrong order."], "caution": "Some of these results are doubtful; see the notes after them.", "structure": {"cell": {"a": 4.704, "c": 20.927}, "sites": [["Hf", "6c", 0, 0, 0.428], ["Ti", "6c", 0, 0, 0.2901], ["Nb", "3a", 0, 0, 0], ["Nb", "6c", 0, 0, 0.1486]], "relaxed_in": "r²SCAN", "starting_structure": "a calculated one from the Alexandria database"}, "values": {"log_moment_slope_with_log_volume": 4.45, "hydrostatic_bulk_modulus_GPa": 113}, "ground_state": {"method": "r²SCAN", "program": "dft", "energy_above_hull_meV_per_atom": 83, "magnetic_order": "antiferromagnetic"}, "notes_on_the_results": {"notes": ["With 2% less and more volume (steps of 0.02 in ln V), and the shape and atoms relaxed, in the same magnetic order, the pressure changes by +2.24 and −2.29 GPa, which is a bulk modulus of 113 GPa. Each 1% of volume changes a by 0.39% and c by 0.21%.", "The integral of the spin density's size, which is 0.61 μB per atom, changes by −9.98% when squeezed and by +7.83% when stretched, so d ln m/d ln V is 4.45.", "Its elastic constants didn't settle whether the structure is mechanically stable, and these results are for it with its symmetry kept."]}, "run_times": {"this_property": ["r²SCAN relaxation in a fixed cell, 7 runs (14 atoms, 432 k-points, spin-polarised): from 31 s to 1.9 min (both of those: 4 steps) on 16 vCPUs, summing to 7.4 min."]}}